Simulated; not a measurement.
{"formula": "Ba2MnZn2As2O2", "space_group": "I4/mmm", "property": "phonon-limited electrical resistivity", "method": {"name": "An attempt at harmonic phonons and their coupling to each spin's electrons by linear response in PBEsol, without spin–orbit coupling, and then at the Boltzmann equation with the spins held as they came out, whose result our own script scales to the converged plasma energies", "program": "dft"}, "notes": ["Magnons and disorder of the spins are left out. They add to the resistivity and mix the two spins' currents, the more so the nearer the ordering temperature is, which isn't calculated here.", "These numbers are for spins that are held in order, which can itself make directions differ. If the real crystal orders only below 300 K, or not at all, then at 300 K its current isn't polarised, and any disordered moments may scatter more than the phonons do.", "It's in PBEsol since the DFT code's linear response in r²SCAN doesn't take magnets.", "The remaining notes are on the crystal's structure and ground state.", "r²SCAN can give a metal moments that are too large, or that the real one lacks, and can choose the wrong order."], "caution": "Some of these results are doubtful; see the notes after them.", "structure": {"cell": {"a": 4.223, "c": 19.507}, "sites": [["Ba", "4e", 0, 0, 0.4089], ["Mn", "2a", 0, 0, 0], ["Zn", "4d", 0, 0.5, 0.25], ["As", "4e", 0, 0, 0.1751], ["O", "4c", 0, 0.5, 0]], "relaxed_in": "r²SCAN", "starting_structure": "a calculated one from the Materials Project"}, "values": {"resistivity_300K_microohm_cm": null}, "ground_state": {"method": "r²SCAN", "program": "dft", "energy_above_hull_meV_per_atom": 6, "magnetic_order": "antiferromagnetic", "kind_of_order_is_decided_in_this_method": false}, "notes_on_the_results": {"notes": ["No value is given. Its Fermi surface has features that are too fine for the mesh. No larger mesh was tried, by our limits on a calculation's memory and time.", "The run's numbers follow all the same. They may be far off.", "The DFT code relaxed the crystal again in PBEsol, starting from the ground state's magnetic order, where its volume is 4.4% smaller. The moments within its atoms' spheres are 7% below the ground state's. Linear response gave its harmonic phonons and their coupling to each spin's electrons, on a mesh that stands for a supercell 12 Å wide.", "With the spins held as they came out, the Boltzmann equation gives a perfect crystal 79.8 μΩ cm from phonons at 300 K, as the inverse of its mean conductivity. It is 53.5 in the plane of a and b, and 4333 along c. The mean free path, weighted by the current, comes out at 13.1 nm, far over the 2.36 that λ_tr and the carriers' speeds give, so it isn't among the values. A few carriers with next to nowhere to scatter to probably swamp its mean, and may make the resistivity too low. The main carriers' path is so short that a real crystal's resistivity would begin to saturate.", "Carriers, in PBEsol: those of each spin have a plasma energy of 1.56 eV and 0.18 states per eV per atom, with λ = 0.52 and λ_tr = 0.57. λ_tr counts each collision by how much it turns the current.", "The two spins conduct alike along every direction, so the current isn't polarised.", "By Drude's formula, the resistivity is scaled from the plasma energies on the Fermi surface's mesh to the converged ones. On half as many points along each axis of that mesh, it differs by up to 18%. For a spin that carries much of the current, the density of states on the mesh for the Fermi surface is 26% above the converged one, so λ is probably about as much too high. The phonons' own mesh wasn't refined. The phonons were calculated directly at none of the wavevectors that would double the magnetic cell, so an instability there could be missed.", "The remaining notes are on the crystal's structure and ground state.", "The magnetic order is undecided, since the lowest states are too close to rank with confidence."], "on_the_method": {"known_error": "It leaves out magnons and disorder of the spins, and in our tests it gave 0.24 to 0.79 times the measured resistivities of seven magnets that are ordered at 300 K, and Fe's current a polarisation of 21%, against 77% measured in a film (arXiv:2412.20531). Those runs had passed the checks that this one failed."}}, "run_times": {"this_property": ["PBEsol single point (18 atoms, 32 k-points, spin-polarised): 18 s on 4 vCPUs (AMD EPYC).", "PBEsol single point (18 atoms, 288 k-points, spin-polarised): 16 s on 16 vCPUs (AMD EPYC).", "PBEsol relaxation (18 atoms, 128 k-points, spin-polarised, 6 steps): 19 s on 16 vCPUs (AMD EPYC).", "PBEsol DFPT electron–phonon coupling with its ground state and Boltzmann resistivity (18 atoms, 243 k-points, 9-point q-mesh, 4,608-point fine k- and q-mesh, spin-polarised): 2.4 h on 60 vCPUs (Intel Xeon).", "Together these used 143 vCPU-hours."]}}